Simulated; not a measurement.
{"formula": "C6H16Cl2N2", "space_group": "P2_1/c", "property": "band gap", "method": {"name": "HSE06, without phonons or spin–orbit coupling, but for the values that name the coupling", "program": "dft", "known_error": "In our tests on crystals of molecules or rare-gas atoms, HSE06's gap was 2 to 4.6 eV narrower than our G₀W₀'s and 3.8 narrower than one measured band gap, though 0.3 above one edge of absorption."}, "notes": ["HSE06's band edges were sought on its k-mesh, at points where the ground state's bands lie at or near their edges, and where its own levels pointed to a narrower gap. So a place that symmetry doesn't fix is usually taken from those bands, and is only rough.", "Coordinates of k are in the reciprocal axes of the conventional cell."], "structure": {"cell": {"a": 5.194, "b": 14.756, "c": 7.364, "beta": 123.01}, "sites": [["C", "4e", 0.1667, 0.0847, 0.0888], ["C", "4e", 0.1821, 0.5824, 0.5362], ["C", "4e", 0.3059, 0.5052, 0.7004], ["H", "4e", 0.2021, 0.2213, 0.1816], ["H", "4e", 0.2069, 0.1493, 0.3573], ["H", "4e", 0.2372, 0.1019, -0.0226], ["H", "4e", 0.2507, 0.5728, 0.4205], ["H", "4e", 0.2448, 0.5179, 0.8192], ["H", "4e", 0.2782, 0.6468, 0.6191], ["H", "4e", 0.5227, 0.1596, 0.3473], ["H", "4e", 0.4436, 0.0031, 0.7121], ["N", "4e", 0.284, 0.1583, 0.2543], ["Cl", "4e", 0.0095, 0.1517, 0.5438]], "relaxed_in": "r²SCAN+rVV10", "starting_structure": "a measured one from the Crystallography Open Database"}, "values": {"band_gap_eV": 7.02, "gap_type": "indirect", "valence_top_at": "near k = (0.5, 0, −0.4)", "conduction_bottom_at": "near k = (0.03, 0, 0.04)", "least_direct_gap_eV": 7.22, "least_direct_gap_at": "near k = (0, 0.17, 0)", "band_gap_with_spin_orbit_eV": 7.01}, "ground_state": {"method": "r²SCAN+rVV10", "program": "dft", "energy_above_hull_meV_per_atom": 62, "band_gap_eV": 6.01, "magnetic_order": "none"}, "notes_on_the_results": {"notes": ["The gap with spin–orbit coupling is HSE06's, less the 0.01 eV that the coupling takes from the gap in r²SCAN on this structure."]}, "run_times": {"this_property": ["HSE06 single point with band energies (52 atoms, 12 k-points, bands at 9 k-points): 30 s on 16 vCPUs (AMD EPYC).", "r²SCAN single point, 2 runs (52 atoms): 7 s (20 k-points) and 9 s (80 k-points) on 16 vCPUs (AMD EPYC).", "r²SCAN single point with band energies, 3 runs (52 atoms, 20 k-points): from 5 s (bands at 11 k-points) to 13 s (bands at 61 k-points) on 16 vCPUs (AMD EPYC), summing to 25 s.", "r²SCAN+SOC single point with band energies (52 atoms, 20 k-points, with a search for the band edges over many further k-points): 19 s on 16 vCPUs (AMD EPYC).", "Together these used 24 vCPU-minutes.", "Of these, the runs added for a study of the band edges with spin–orbit coupling (methods run: r²SCAN, r²SCAN+SOC) used 16 vCPU-minutes.", "A calculation may also rest on runs that weren't added for it."]}}